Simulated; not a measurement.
{"step": "Rh(acac)(CO)2* → Rh(CO)2* + acac*", "covered_by": "H*, 16 in the cell, or 10.2 a nm²", "abbreviations": {"acac": "acetylacetonate, C5H7O2"}, "face": "Rh(111)", "about": "Part of a network of reactions for the thermal atomic layer deposition of Rh on itself. The slab was cut from the crystal at rev-vdW-DF2's lattice (a = 3.811 Å), and is 6.6 Å thick, with its lowest 50% of atoms held. In rev-vdW-DF2's tests of this slab with Cl, CO and an adatom, a finer k-mesh than the energies' moved an energy of adsorption by up to 0.01 eV (0.6%), a wider cell (where the site was the same) by 0.04 eV (2.1%), and more held layers by 0.06 eV (3.0%), where the percentages are of those energies' mean size. The clean slab has no moment in rev-vdW-DF2, but r²SCAN+rVV10 has a magnetic state that is 3 meV an atom lower, which isn't used.", "method": "Plane-wave PAW DFT in our DFT code. rev-vdW-DF2 made the structures and vibrations, from starts that learned potentials proposed, and r²SCAN+rVV10, optB88-vdW and RPBE are single points on those structures. optB88-vdW is close kin to rev-vdW-DF2, so their agreement shows little. RPBE has no dispersion, so it binds large fragments too weakly, to the slab and to each other. A star marks what is adsorbed. Energies are electronic, with no zero-point energy unless they say so. PET-MAD ran with D3 dispersion. The slab is Rh100, with its lowest 50 atoms held, in a cell of 1.57 nm² by 25 Å, with a dipole correction. Its k-mesh is 2×2 shifted for structures and 3×3 for energies, which are extrapolated from a Gaussian smearing of 0.2 eV. Each energy had a search for lower electronic states. rev-vdW-DF2's also tested for a magnet, and the other methods have spin only where it found one. In a bond or a structure the slab's atoms are marked (s) and the layer's (l), and z is from the slab's highest atom under the layer alone. Atoms count as bonded within 1.22 times the sum of their covalent radii plus 0.1 Å, and hollows of different stacking aren't told apart. Wavenumbers are with the slab held still, so by the reduced mass the stretch of a bond to one of its atoms is too low, by up to about half where that atom is much the lighter. The layer is held still too, so the stretch of a heavy atom's bond to one of its light atoms can be several times too low. The layer's copies are spectators, and whatever the equation names is added to them. Every structure has that same count, which stay whole on the slab but are arranged anew, and its energy is taken against the layer alone, as its own search arranged it, which needn't be the lowest way. What is added can squeeze the spectators into the rest of a small cell, which can cost more than on a wide face at this coverage. Only a metal atom that is added, bare or in a complex, may bond to spectators, and not if one of its ligands is their like. Any other bond to one counts as another species, and so as another step. Whether such a layer would form, or last at a process's temperature, isn't tested here. Each reactant and product is at its lowest found, in a cell of its own with the whole layer. But Rh(acac)(CO)2* was sought by landing the free molecule, so a lower form may lie behind a barrier. A path may pass through such a form, and the values still count from the given one.", "the_layer_alone_in_rev-vdW-DF2": {"copies_by_their_bonds": {"H to 3 Rh": 16}}, "search": "The learned potential PET-MAD began 32 scans, tried tops in 160 further arrangements of the spectators, and refined the lowest. DFT tried 3 of its lowest paths, and a lower one may exist. Moves between sites, of the spectators too, are taken to be faster than the step.", "known_errors": ["Against 15 barriers of small molecules on Ru, Rh, Ir and NiAl, derived from measurements (three are those of functionals that match molecular beams, one of them RPBE), the mean absolute error was 0.41 eV (46% of the mean size) in rev-vdW-DF2, 0.50 (55%) in r²SCAN+rVV10, 0.35 (39%) in optB88-vdW and 0.16 (18%) in RPBE. On average rev-vdW-DF2 put the 7 from the gas 0.56 eV (77%) too low, the 5 splittings on the surface 0.29 eV (31%) too low and the 3 recombinations 0.28 eV (22%) too high. In rev-vdW-DF2, 29 differences between them of over 0.2 eV (0.87 on average) were 58% off, and 86% had the right sign. So rev-vdW-DF2 missed our pass mark (0.2 eV and 25%, with differences under 50% off and 85% right in sign). RPBE met it. Trends between faces are barely tested. No measured case had a halogen, a precursor or a large ligand, or was on Mo or a silicide.", "In all 26 whole reactions that were checked against tabulated enthalpies (of metal halides, carbonyls and RuO₄), all four methods put the way from the gaseous precursor to the film too far uphill, by a mean 1.6 to 1.9 eV a molecule (47% to 57% of the mean size). Their spread doesn't show this error, and how it's shared among the steps is unknown.", "That check is of clean faces. Among spectators only two values were checked, water's binding among O on Ru and CO's barrier to burning among O on Rh (with 0.44 of a layer, against the measured 0.5), and the mean absolute error was 0.18 eV (20% of the mean size) in rev-vdW-DF2, 0.33 (37%) in r²SCAN+rVV10, 0.18 (21%) in optB88-vdW and 0.27 (30%) in RPBE. These are too few for a pass.", "A lower arrangement may exist. A fragment that is no step's reactant has seldom had such a start.", "Of 161 random states and tops on covered faces, a search twice as long from another seed found one lower by over 0.1 eV for 29 (18%), by 1.12 eV at most, and only a higher one for 25. It found one for 1 of the 2 that had none.", "In 14 random cases with no spin in the narrower cells, VASP's r²SCAN+rVV10 gave the saddles' heights over their two ends within 0.008 eV of this program's on average (1.0% of their mean size), and 0.04 eV at worst."], "outcome": "The top is a saddle that was converged on DFT's forces, with a negative curvature along its mode. DFT relaxations from its two sides gave the structures before and after it. Those could stop at 0.05 eV/Å, so either may be a shelf and no true minimum.", "top_above_the_reactants_eV": {"covered": {"rev-vdW-DF2": 1.37, "r²SCAN+rVV10": 1.39, "optB88-vdW": 1.44, "RPBE": 1.53, "range": "0.16 eV, 11% of their mean size (0.07 eV without RPBE)"}, "clean": {"rev-vdW-DF2": 0.96, "r²SCAN+rVV10": 0.95, "optB88-vdW": 0.98, "RPBE": 0.9}}, "top_above_the_free_molecule_eV": {"covered": {"rev-vdW-DF2": -1.54, "r²SCAN+rVV10": -2.13, "optB88-vdW": -1.52, "RPBE": 1.13, "range": "3.26 eV, 206% of their mean size (0.61 eV without RPBE)", "signs": "differ, but only by RPBE's"}, "clean": {"rev-vdW-DF2": -2.31, "r²SCAN+rVV10": -2.99, "optB88-vdW": -2.29, "RPBE": 0.23}}, "rise_of_the_top_from_the_clean_face_eV": {"rev-vdW-DF2": 0.77, "r²SCAN+rVV10": 0.86, "optB88-vdW": 0.77, "RPBE": 0.9, "range": "0.13 eV, 16% of their mean size (0.09 eV without RPBE)", "signs": "agree"}, "entrance": "PET-MAD pressed the molecule through the layer onto the slab and lifted it off in several ways, and DFT relaxed only the highest point of the lowest one or two, with the height of its centre held and springs that keep its bonds from stretching far, which can raise it. A point whose layer then moved by over 0.8 Å is passed over, so the easiest way in may be lower. It lay 3.0 Å from the slab, and at -0.90 eV against the free molecule in rev-vdW-DF2. So no clear barrier over the gas was seen, but the potential may hide one further in.", "rates": {"about": "By transition-state theory, at kT/h over the highest in free energy of the top and the two sides, with no tunnelling, diffusion or count of equivalent paths. Where two fragments meet, a constant is per site, and is to be multiplied by both coverages. The adsorbate's atoms vibrate harmonically on a rigid slab, with imaginary modes and those under 50 cm⁻¹ raised to that, which understates the entropy of what is loosely bound. They leave out the layer's own vibrations and the entropy of its arrangements. The products apart have no energy here, so no rise to them is counted.", "°C": [200, 300, 400], "forward": {"rev-vdW-DF2_zero_point_change_to_the_top_eV": -0.07, "rev-vdW-DF2_prefactor_over_the_top_at_300_°C_per_s": "7.7e+12", "log10_rate_constant_per_s": {"rev-vdW-DF2": [-1.0, 1.5, 3.2], "r²SCAN+rVV10": [-1.3, 1.2, 3.0], "optB88-vdW": [-1.8, 0.8, 2.7], "RPBE": [-2.8, 0.0, 1.9], "range": [1.8, 1.5, 1.3], "range_without_RPBE": [0.8, 0.7, 0.5]}}, "from_the_gas": {"about": "Of an ideal gas that is trapped at every collision, and then either leaves or takes this step, on 15 sites a nm². It assumes a free way to where the path begins, which may be a ready hole in the layer, so the real chance may be orders of magnitude lower.", "collisions_per_site_and_s_at_10_Pa": [5000.0, 4600.0, 4200.0], "log10_chance_per_collision_if_the_way_in_is_free": {"rev-vdW-DF2": [0.0, 0.0, 0.0], "r²SCAN+rVV10": [0.0, 0.0, 0.0], "optB88-vdW": [0.0, 0.0, 0.0], "RPBE": [-18.4, -16.3, -14.8], "range": [18.4, 16.3, 14.8], "range_without_RPBE": [0.0, 0.0, 0.0]}}}, "in_rev-vdW-DF2": {"apart": {"Rh(acac)(CO)2*": "Rh to 3 Rh; C to 1 Rh (×3)"}, "along_the_path": {"before": {"eV_against_the_top_on_the_structures_mesh": -0.81, "parting_Rh1–O7_Å": 2.07, "bonded": "Rh to 3 Rh; C to 1 Rh (×3); O to 1 Rh"}, "top": {"eV_against_the_top_on_the_structures_mesh": 0.0, "parting_Rh1–O7_Å": 3.03, "bonded": "Rh to 3 Rh; C to 1 Rh (×4); O to 1 Rh (×2)"}, "after": {"eV_against_the_top_on_the_structures_mesh": -0.29, "parting_Rh1–O7_Å": 3.84, "bonded": "Rh to 3 Rh; C to 1 Rh (×4); O to 1 Rh (×2)"}}, "at_the_top": {"bonds_to_the_slab_Å": {"Rh1–Rh(s)": [2.51, 2.71, 3.04], "C6–Rh(s)": [2.19], "O7–Rh(s)": [2.09], "C8–Rh(s)": [2.2], "C10–Rh(s)": [2.3], "O15–Rh(s)": [2.13], "C18–Rh(s)": [1.99]}, "own_bonds_Å": {"C2–C6": 1.51, "C6–O7": 1.35, "C6–C8": 1.47, "C8–C10": 1.45, "C10–C11": 1.51, "C10–O15": 1.31, "Rh1–C16": 1.86, "C16–O17": 1.16, "Rh1–C18": 1.97, "C18–O19": 1.18}, "bader_charge_e": -0.72, "bader_charges_e": {"Rh1": 0.34, "C2": 0.03, "C6": 0.55, "O7": -0.98, "C8": -0.1, "C10": 0.66, "C11": 0.02, "O15": -1.04, "C16": 0.94, "O17": -1.1, "C18": 0.83, "O19": -1.08}, "work_function_eV": {"the_layer_alone": 5.46, "with_it": 5.12}, "wavenumbers_cm-1": "52i 34 45 60 70 88 93 134 154 156 192 199 208 216 245 254 268 290 311 346 350 370 415 418 453 455 486 505 560 617 815 842 906 943 975 986 992 1109 1161 1222 1279 1340 1345 1377 1406 1416 1417 1423 1787 1971 2924 2924 2993 3002 3029 3036 3041", "to_the_nearest_spectators_Å": ["H5–H(l) 2.47", "O15–H(l) 2.54", "C2–H(l) 2.59"], "structure_Å": "Rh1 0.00 0.00 2.14; C2 -4.98 0.37 3.12; H3 -4.47 0.47 4.09; H4 -5.96 0.87 3.20; H5 -5.13 -0.69 2.91; C6 -4.11 1.01 2.06; O7 -2.99 0.30 1.79; C8 -4.05 2.48 2.06; H9 -4.96 2.93 2.47; C10 -2.87 3.30 2.23; C11 -3.02 4.57 3.03; H12 -2.87 4.31 4.10; H13 -4.02 5.02 2.93; H14 -2.26 5.31 2.76; O15 -1.65 2.85 2.08; C16 1.48 0.08 3.27; O17 2.45 0.02 3.88; C18 -0.76 -1.81 1.98; O19 -1.03 -2.58 2.84; Rh(s) -0.94 -1.42 0.03; Rh(s) 1.71 -1.33 0.02; Rh(s) 0.46 0.96 -0.13; Rh(s) -4.94 0.98 0.03; Rh(s) -2.25 0.91 -0.06; Rh(s) -3.65 3.31 0.06; Rh(s) -0.99 3.26 0.09; H(l) -4.97 -2.16 0.93; H(l) -0.90 4.97 0.90; H(l) -6.34 0.19 0.92"}}, "run_times": ["a search for a fragment's layers with the learned potential PET-MAD (137 atoms): 1,607 s on 16 vCPUs (AMD EPYC).", "anneals by molecular dynamics, and relaxations with a learned potential, and not DFT (116 atoms): 69 s on one shared H100.", "relaxations with a learned potential, and not DFT (116 atoms): 1 s on one shared H100.", "rev-vdW-DF2 relaxation of a slab in our DFT code, 4 runs (116 atoms): 57 to 90 s each on 16 vCPUs (AMD EPYC).", "rev-vdW-DF2 single point on a slab in our DFT code, with a search for lower electronic states, 4 runs (116 to 135 atoms): 55 to 1,338 s each on 16 vCPUs (AMD EPYC).", "a search for a fragment's poses with the learned potential PET-MAD (119 atoms): 940 s on 16 vCPUs (AMD EPYC).", "a search for a step's saddles with the learned potential PET-MAD, 2 runs (119 to 135 atoms): 2,220 to 4,874 s each on 16 vCPUs (AMD EPYC).", "a search for a fragment's poses among spectators with the learned potential PET-MAD (135 atoms): 1,061 s on 16 vCPUs (AMD EPYC).", "rev-vdW-DF2 search for a saddle and its ends in our DFT code, with the learned potential PET-MAD choosing the steps (135 atoms): 3,701 s on 16 vCPUs (AMD EPYC).", "r²SCAN+rVV10 single point on a slab in our DFT code, with a search for lower electronic states, 2 runs (116 to 135 atoms): 367 to 738 s each on 16 vCPUs (AMD EPYC).", "optB88-vdW single point on a slab in our DFT code, with a search for lower electronic states, 2 runs (116 to 135 atoms): 78 to 195 s each on 16 vCPUs (AMD EPYC).", "RPBE single point on a slab in our DFT code, with a search for lower electronic states, 2 runs (116 to 135 atoms): 70 to 134 s each on 16 vCPUs (AMD EPYC).", "rev-vdW-DF2 force constants of an adsorbate by finite differences in our DFT code, 4 runs (135 atoms): 1,219 to 1,411 s each on 16 vCPUs (AMD EPYC)."]}